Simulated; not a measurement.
{"formula": "NaInO2", "space_group": "R-3m", "property": "Seebeck coefficient against doping and temperature", "of": {"carriers": "electrons"}, "method": {"name": "Boltzmann equation at a constant relaxation time, on r²SCAN's bands with spin–orbit coupling", "program": "The DFT code and BoltzTraP2 26.3.1", "known_error": "In our only tests with gaps over 1 eV in r²SCAN, on three oxides and TiCoSb, whose gaps reach 2.2 eV, it fell short of all 14 measured coefficients, typically by a third."}, "notes": ["BoltzTraP2 interpolated the bands from 373 k-points that symmetry leaves distinct, and misses further points near the edges by about 1 meV.", "Each mass is that of one parabolic band with as many electrons and the same conductivity or Seebeck coefficient.", "The values without an axis are for grains of all orientations side by side.", "While one sign of carrier conducts, the coefficient depends on how the relaxation time changes with energy, and not on its length. The second set of values has scattering in proportion to the density of states, which in doped crystals missed measurements by more, nearly always falling short, and sometimes had the wrong sign.", "The highest power factor is sought among the dopings of 10¹⁷ to 10²¹ per cm³ that give the coefficient the carriers' own sign, and leave the Fermi level within 0.5 eV of the gap.", "Doping only moves the Fermi level in the static crystal's bands, which is crude at 10²¹ per cm³. Phonon drag and polarons are left out, and whether the crystal can be so doped or so heated isn't calculated.", "The remaining notes are on the crystal's structure and ground state.", "The gap in r²SCAN is typically 20 to 30% too narrow, by our tests."], "caution": "Some of these results are doubtful; see the notes after them.", "structure": {"cell": {"a": 3.241, "c": 16.317}, "sites": [["Na", "3a", 0, 0, 0], ["In", "3b", 0, 0, 0.5], ["O", "6c", 0, 0, 0.2381]], "relaxed_in": "r²SCAN", "starting_structure": "a calculated one from the Materials Project"}, "values": {"net_doping_per_cm3": [1e+18, 1e+19, 1e+20, 1e+21], "seebeck_coefficient_microvolt_per_K": {"300 K": [-340, -157, -44, null], "600 K": [-430, -238, -84, null], "900 K": [-484, -290, -119, null]}, "seebeck_coefficient_with_scattering_by_density_of_states_microvolt_per_K": {"300 K": [-291, -118, -25, null], "600 K": [-380, -192, -52, null], "900 K": [-433, -239, -78, null]}, "seebeck_coefficient_by_axis_microvolt_per_K": {"a": {"300 K": [-340, -158, -44, null], "600 K": [-431, -238, -85, null], "900 K": [-485, -290, -120, null]}, "c": {"300 K": [-340, -157, -43, null], "600 K": [-430, -237, -83, null], "900 K": [-483, -288, -117, null]}}, "conductivity_over_relaxation_time_1e18_per_ohm_m_s": {"300 K": [0.091, 0.9, 8.3, null], "600 K": [0.088, 0.88, 8.2, null], "900 K": [0.085, 0.85, 8.0, null]}, "conductivity_over_relaxation_time_by_axis_1e18_per_ohm_m_s": {"a": {"300 K": [0.098, 0.97, 8.9, null], "600 K": [0.095, 0.94, 8.8, null], "900 K": [0.092, 0.91, 8.6, null]}, "c": {"300 K": [0.078, 0.77, 7.0, null], "600 K": [0.075, 0.75, 6.9, null], "900 K": [0.072, 0.72, 6.7, null]}}, "fermi_level_above_the_conduction_band_bottom_eV": {"300 K": [-0.04, 0.04, 0.24, null], "600 K": [-0.13, 0.0, 0.23, null], "900 K": [-0.24, -0.05, 0.22, null]}, "conductivity_mass_in_electron_masses": {"300 K": [0.31, 0.31, 0.34, null], "600 K": [0.32, 0.32, 0.35, null], "900 K": [0.33, 0.33, 0.35, null]}, "seebeck_mass_in_electron_masses": {"300 K": [0.3, 0.3, 0.31, null], "600 K": [0.31, 0.31, 0.32, null], "900 K": [0.31, 0.31, 0.32, null]}, "highest_power_factor_over_relaxation_time_1e10_W_per_m_K2_s": {"300 K": 2.3, "600 K": 6.3, "900 K": 11}, "doping_at_that_power_factor_per_cm3": {"300 K": 1e+19, "600 K": 4e+19, "900 K": 8e+19}, "seebeck_coefficient_at_that_power_factor_microvolt_per_K": {"300 K": -134, "600 K": -134, "900 K": -133}, "gap_of_these_bands_eV": 2.69}, "ground_state": {"method": "r²SCAN", "program": "dft", "energy_above_hull_meV_per_atom": 0, "magnetic_order": "none"}, "notes_on_the_results": {"notes": ["The bands have a gap of 2.69 eV, against a gap of 2.69 eV without spin–orbit coupling.", "Within 0.3 eV of their bottom, the conduction bands have minima at Γ (one valley).", "A null Seebeck coefficient at one doping is where the Fermi level would lie over 0.5 eV beyond the gap, which wasn't calculated.", "The remaining notes are on the crystal's structure and ground state.", "Learned potentials relaxed some other structures of this formula and put them higher, and DFT didn't calculate them, so one may still be lower."]}, "run_times": {"this_property": ["r²SCAN+SOC single point with band energies, 3 runs (4 atoms, 196 k-points): from 7 s (bands at 22 k-points) to 13 s (bands at 289 k-points) on 4 vCPUs, summing to 29 s.", "BoltzTraP2, band interpolation and Boltzmann transport (4 atoms, 6 bands, 373 irreducible k-points): 13 s on 4 vCPUs (AMD EPYC).", "BoltzTraP2, band interpolation and search for valleys (4 atoms, 6 bands, 373 irreducible k-points): 6 s on 4 vCPUs (Intel Xeon).", "Together these used 3.2 vCPU-minutes."]}}